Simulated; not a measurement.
{"formula": "BaFeF5", "space_group": "P2_1/c", "property": "dielectric response", "method": {"name": "r²SCAN+U (U = 2.5 eV on Fe) finite displacements for the vibrations and the Born charges, by forces and Berry phases, and HSE06 perturbation theory for the electronic permittivity, at 0 K, in its magnetic order", "program": "dft", "known_error": "In our tests of this method on magnetic insulators in which HSE06 gave a value, most of them with a U, the electronic permittivity was typically 5% from the measured one (12 crystals, whose mean errors reached 10%), and the static one typically 7% (15, many measured at room temperature, whose mean errors reached 21%)."}, "notes": ["Perturbation theory here doesn't take r²SCAN with spin, so the electronic permittivity is HSE06's, on the same structure.", "The indices and the reflectance, at normal incidence, hold well below the gap and above the vibrations, and the polarisability is by Clausius and Mossotti's relation. A single permittivity is a mean over directions, and the single index and the reflectance follow from the mean electronic permittivity. The principal indices are listed lowest first, and the birefringence is their spread.", "Tensors have x along a and y in the plane of a and b, and a Born tensor is that of the atom at its site's listed position, with a row for each direction of the field. An element's sites are numbered in the structure's order.", "The listed frequencies are harmonic, at Γ and transverse, with each degenerate set given once. Stability away from Γ wasn't calculated.", "The remaining notes are on the crystal's structure and ground state.", "In our tests on five chlorides and bromides, the gap in r²SCAN with a U was up to 1.5 eV too narrow. We have tested no fluoride, whose gap may be several eV too narrow.", "r²SCAN+U can choose the wrong magnetic order, or give one to a crystal that really has none."], "structure": {"cell": {"a": 9.549, "b": 7.926, "c": 14.385, "beta": 128.03}, "sites": [["Ba", "4e", 0.1668, 0.2133, 0.3547], ["Ba", "4e", 0.2747, 0.7158, 0.5448], ["Fe", "4e", 0.2877, 0.2074, 0.6595], ["Fe", "4e", 0.3099, 0.6914, 0.3156], ["F", "4e", 0.0674, 0.2142, 0.6339], ["F", "4e", 0.1221, 0.7239, 0.1507], ["F", "4e", 0.155, 0.5558, 0.333], ["F", "4e", 0.2144, 0.6202, 0.8467], ["F", "4e", 0.2296, 0.0464, 0.5418], ["F", "4e", 0.2288, 0.1156, 0.0508], ["F", "4e", 0.3768, 0.0206, 0.7807], ["F", "4e", 0.3888, 0.1553, 0.2969], ["F", "4e", 0.4623, 0.6957, 0.7877], ["F", "4e", 0.4963, 0.6845, 0.4816]], "relaxed_in": "r²SCAN+U (U = 2.5 eV on Fe)", "starting_structure": "a measured one from the Crystallography Open Database"}, "values": {"static_permittivity": 8.23, "electronic_permittivity": 2.35, "ionic_permittivity": 5.88, "refractive_index": 1.53, "principal_refractive_indices": [1.514, 1.528, 1.556], "birefringence": 0.042, "reflectance_below_the_gap": 0.044, "electronic_polarisability_Å3_per_formula_unit": 7.94, "static_permittivity_tensor": [[8.68, 0, -0.02], [0, 7.76, 0], [-0.02, 0, 8.26]], "electronic_permittivity_tensor": [[2.37, 0, -0.04], [0, 2.29, 0], [-0.04, 0, 2.39]], "born_charges_e": [{"site": "Ba1", "mean": 2.71, "tensor": [[2.8, 0.14, -0.08], [0.17, 2.57, 0], [0, 0.06, 2.76]]}, {"site": "Ba2", "mean": 2.69, "tensor": [[2.58, -0.16, -0.01], [-0.2, 2.65, -0.01], [-0.13, 0.03, 2.84]]}, {"site": "Fe1", "mean": 3.32, "tensor": [[3.42, 0.06, -0.19], [0.11, 3.13, -0.13], [-0.11, 0, 3.4]]}, {"site": "Fe2", "mean": 3.34, "tensor": [[3.53, -0.06, -0.17], [-0.14, 3.16, 0.08], [-0.22, 0.09, 3.34]]}, {"site": "F1", "mean": -1.2, "tensor": [[-1.8, 0.14, -0.21], [0.13, -0.65, 0.03], [-0.23, 0.03, -1.16]]}, {"site": "F2", "mean": -1.18, "tensor": [[-1.36, -0.03, -0.05], [-0.03, -0.67, 0.14], [-0.03, 0.15, -1.52]]}, {"site": "F3", "mean": -1.24, "tensor": [[-1.33, -0.27, 0.04], [-0.26, -1.34, 0.05], [0.05, 0.07, -1.04]]}, {"site": "F4", "mean": -1.23, "tensor": [[-1.14, -0.43, 0.16], [-0.45, -1.64, 0.1], [0.17, 0.1, -0.92]]}, {"site": "F5", "mean": -1.22, "tensor": [[-0.77, 0.11, 0.26], [0.17, -1.53, -0.27], [0.3, -0.29, -1.36]]}, {"site": "F6", "mean": -1.19, "tensor": [[-0.78, 0.19, 0.22], [0.2, -1.59, -0.37], [0.19, -0.35, -1.21]]}, {"site": "F7", "mean": -1.22, "tensor": [[-0.92, -0.45, 0.16], [-0.42, -1.71, 0.49], [0.13, 0.45, -1.03]]}, {"site": "F8", "mean": -1.15, "tensor": [[-1.14, -0.08, 0.07], [-0.08, -0.94, 0.28], [0.06, 0.23, -1.38]]}, {"site": "F9", "mean": -1.22, "tensor": [[-1.97, 0.32, -0.03], [0.42, -0.77, -0.06], [-0.02, -0.05, -0.92]]}, {"site": "F10", "mean": -1.2, "tensor": [[-1.13, -0.04, -0.17], [-0.04, -0.67, -0.06], [-0.17, -0.09, -1.8]]}], "infrared_active_frequencies_cm-1": [50, 59, 60, 67, 71, 79, 84, 85, 93, 94, 95, 101, 108, 109, 111, 116, 119, 126, 128, 133, 135, 141, 146, 148, 149, 152, 153, 157, 165, 174, 175, 181, 183, 186, 193, 202, 211, 211, 220, 220, 221, 226, 233, 243, 245, 256, 257, 266, 269, 274, 278, 280, 282, 284, 288, 293, 298, 313, 314, 333, 337, 374, 390, 400, 406, 417, 426, 436, 453, 468, 470, 473, 476, 501, 504, 516, 537, 541, 542, 550, 567], "permittivity_that_each_adds": [0.06, 0.13, 0.04, 0.13, 0.0, 0.01, 0.54, 0.0, 0.02, 0.02, 0.01, 0.03, 0.12, 0.3, 0.01, 0.57, 0.01, 0.02, 0.45, 0.01, 0.56, 0.08, 0.08, 0.04, 0.15, 0.09, 0.06, 0.01, 0.02, 0.05, 0.07, 0.0, 0.02, 0.04, 0.07, 0.12, 0.04, 0.03, 0.03, 0.11, 0.05, 0.19, 0.0, 0.01, 0.05, 0.02, 0.02, 0.08, 0.0, 0.05, 0.0, 0.01, 0.12, 0.0, 0.16, 0.01, 0.0, 0.0, 0.07, 0.0, 0.01, 0.04, 0.01, 0.02, 0.0, 0.01, 0.14, 0.09, 0.12, 0.04, 0.02, 0.12, 0.05, 0.13, 0.0, 0.05, 0.0, 0.02, 0.0, 0.01, 0.0], "other_optical_frequencies_cm-1": [43, 44, 48, 53, 59, 63, 64, 68, 78, 82, 82, 90, 91, 97, 101, 108, 111, 112, 117, 123, 127, 127, 130, 141, 143, 144, 147, 154, 157, 159, 160, 168, 174, 179, 182, 187, 188, 193, 206, 211, 220, 222, 222, 225, 236, 243, 245, 248, 251, 263, 269, 269, 275, 277, 278, 281, 281, 289, 298, 298, 303, 326, 332, 344, 376, 383, 397, 397, 420, 425, 437, 451, 464, 466, 469, 479, 494, 498, 513, 537, 538, 552, 564, 567], "highest_polar_longitudinal_frequency_cm-1": 591}, "ground_state": {"method": "r²SCAN+U", "program": "dft", "energy_above_hull_meV_per_atom": 0, "magnetic_order": "ferrimagnetic"}, "notes_on_the_results": {"notes": ["Of the 5.88 that the ions add to the mean permittivity, 0.57 comes from the vibration at 116 cm⁻¹ (kinetic energy 51% F, 35% Ba and 14% Fe), 0.56 from that at 135 cm⁻¹ (57% F, 33% Ba and 10% Fe) and 0.54 from that at 84 cm⁻¹ (59% F, 31% Ba and 10% Fe). The lowest vibration that adds 0.1 or more is at 59 cm⁻¹ (63% F, 22% Ba and 15% Fe), and adds 0.13. The polar vibrations' mean frequency, weighted by what each adds and taken over inverse squares, is 128 cm⁻¹. That leaves out those under 59 cm⁻¹, which together add only 0.06.", "The lowest optical vibration's kinetic energy is 57% Ba, 28% F and 16% Fe, and the highest one's 90% F and 10% Fe.", "The structure's symmetry forbids piezoelectricity.", "For comparison, the crystal was relaxed again and calculated wholly in PBEsol, with a U of 3.5 eV on Fe. Its volume there is 1.0% smaller. Its gap on the k-mesh is then 3.04 eV. That gives a mean electronic permittivity of 2.65 and a static one of 9.47, with the lowest vibration at 40 cm⁻¹. That relaxation, and any run in PBEsol with phonons or Berry phases, count in this record's times, but not in its values.", "The remaining notes are on the crystal's structure and ground state.", "Its opposed Fe moments are equal, as in an antiferromagnet, and it counts as ferrimagnetic only because no symmetry relates their sites."]}, "run_times": {"this_property": ["r²SCAN+U finite-difference Γ-point phonons with their ground state (56 atoms, 12 k-points, spin-polarised): 34 min on 16 vCPUs (Intel Xeon).", "r²SCAN+U single point with Berry-phase polarisation, 85 runs (56 atoms, 18 k-points, spin-polarised): 25 s to 1.7 min each on 16 vCPUs (Intel Xeon), summing to 79 min.", "HSE06 single point (56 atoms, 4 k-points, spin-polarised): 85 s on 16 vCPUs (Intel Xeon).", "HSE06 DFPT permittivity and Born charges with their ground state (56 atoms, 4 k-points, further k-points of its own for the field's response, spin-polarised): 18 min on 32 vCPUs (Intel Xeon).", "PBEsol+U single point, 2 runs (56 atoms, spin-polarised): 17 s (12 k-points) and 45 s (48 k-points) on 16 vCPUs (Intel Xeon).", "PBEsol+U relaxation (56 atoms, 12 k-points, spin-polarised, 5 steps): 47 s on 16 vCPUs (Intel Xeon).", "PBEsol+U single point with band energies, 2 runs (56 atoms, 48 k-points, spin-polarised): 1.9 min (bands at 31 k-points) and 2.4 min (bands at 60 k-points) on 16 vCPUs (Intel Xeon).", "PBEsol+U DFPT Γ-point phonons, permittivity and Born charges with their ground state (56 atoms, 18 k-points, further k-points of its own for the field's response, spin-polarised): 30 min on 16 vCPUs (Intel Xeon).", "Together these used 49 vCPU-hours."]}}